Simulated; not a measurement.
{"formula": "C9H11ClFNPd", "space_group": "P-1", "property": "relaxed structure and formation energy", "method": {"name": "r²SCAN+rVV10", "program": "dft", "known_error": "On molecular and organic crystals with hydrogen in our tests, none with a Hubbard U, it put 14 formation energies 0.1 eV per atom below their measured enthalpies, and made volumes 5% too small, on average. Its competing phases and elements may have used any of our builds. Put on one zero, their energies agreed within 0.13 meV per atom in nine of ten, but about one magnetic run in fifty ended in another state."}, "notes": ["The hull is built from a list of measured and predicted phases of these elements, in the same method. Most of those were relaxed by a learned potential and then loosely by DFT, which in a few left the potential's cell as it was.", "In our tests the cohesive energies of 22 transition metals missed by 0.4 eV per atom on average, and a compound carries its elements' errors in proportion.", "The formation energy leaves out zero-point energy, which matters with so much hydrogen.", "The cohesive energy is relative to free atoms, and not to free molecules.", "An organic compound can lie far above the hull and still keep, since its bonds change only over high barriers.", "The groups are judged by their atoms' distances, and leave out bonds to metals.", "A label such as H1 counts that element's sites, in the structure's order.", "The formation energy is relative to N₂ molecules, H₂ molecules, fcc Pd (ferromagnetic in r²SCAN+rVV10, unlike the real metal; the moments lower that metal by about 10 meV per Pd atom), graphite, Cl₂ molecules and F₂ molecules.", "Our list of phases has no other structure of this formula, so none was compared.", "In a crystal of molecules, the gap in r²SCAN+rVV10 was typically 35 to 45% narrower than by G₀W₀ in our tests."], "values": {"formation_energy_eV_per_atom": -0.18, "energy_above_hull_meV_per_atom": 219, "cohesive_energy_eV_per_atom": 4.62, "band_gap_eV": 3.01, "gap_is_direct": false, "least_direct_gap_eV": 3.05, "density_g_per_cm3": 2.09, "volume_Å3_per_atom": 9.75, "magnetic_order": "none", "covalent_groups_of_non_metals_per_formula_unit": {"C9H11FN": 1}, "dimensions_of_bonding": 0, "is_polar": false, "nearest_neighbours_Å": {"H–C": 1.08, "C–F": 1.36, "C–C": 1.38, "N–C": 1.47, "Pd–C": 1.97, "Pd–Cl": 2.34}, "neighbours": {"N": "3 C (1 at 1.47, 1 at 1.48 and 1 at 1.49 Å) and 1 Pd at 2.08 Å", "H1, H2, H3, H4, H5, H6, H7, H8, H9, H10 and H11": "1 C at 1.08 to 1.10 Å", "Pd": "1 C at 1.97 Å, 1 N at 2.08 Å (C–Pd–N 82°) and 2 Cl at 2.34 and 2.47 Å [PdCNCl₂ square, angles 82 to 97°]", "C1 and C7": "3 H at 1.09 to 1.10 Å and 1 N at 1.47 to 1.48 Å", "C2": "1 F at 1.36 Å and 2 C at 1.38 Å", "C3, C4 and C8": "1 H at 1.08 Å and 2 C at 1.38 to 1.40 Å (C–C–C 118 to 121°)", "C5": "3 C (1 at 1.39, 1 at 1.41 and 1 at 1.49 Å)", "C6": "2 H at 1.09 and 1.10 Å (108° apart), 1 C at 1.49 Å and 1 N at 1.49 Å (C–C–N 108°)", "C9": "2 C at 1.39 and 1.41 Å (119° apart) and 1 Pd at 1.97 Å", "Cl": "2 Pd at 2.34 and 2.47 Å (95° apart)", "F": "1 C at 1.36 Å"}, "shortest_distances_of_other_pairs_Å": {"Pd–Pd": 3.55}, "lowest_mixture_of_other_formulas": [{"formula": "CH4", "space_group": "I-43m", "share_of_atoms": 0.326, "formation_energy_eV_per_atom": -0.258, "structure_is_from": "the Materials Project"}, {"formula": "C", "share_of_atoms": 0.31}, {"formula": "NH4Cl", "space_group": "P-43m", "share_of_atoms": 0.125, "formation_energy_eV_per_atom": -0.706, "structure_is_from": "the Materials Project"}, {"formula": "NH4(HF)3F", "space_group": "R3c", "share_of_atoms": 0.125, "formation_energy_eV_per_atom": -1.365, "structure_is_from": "the Materials Project"}, {"formula": "(NH4)2PdCl4", "space_group": "P422", "share_of_atoms": 0.078, "formation_energy_eV_per_atom": -0.715, "structure_is_from": "our own calculations"}, {"formula": "Pd", "share_of_atoms": 0.036}], "energy_above_that_mixture_meV_per_atom": 219}, "measured": ["Measured at 110 K: a = 7.164 Å, b = 8.038 Å, c = 9.460 Å, α = 70.60°, β = 72.09° and γ = 80.88° (Milani et al., Organometallics, 2015; COD 4087811). The relaxed volume is 4.1% smaller. In the measured cell, the relaxed fractional coordinates put every atom but H within 0.09 Å of its measured place, and every H within 0.25 Å. A measured place of H is often rough, above all where it was found with X-rays, which hardly see H and put it too near the atom that it is bonded to.", "Measured: volume 10.17 Å³/atom (110 K, diffraction)."], "structure": {"cell": {"a": 6.991, "b": 7.883, "c": 9.474, "alpha": 70.8, "beta": 72, "gamma": 80.54}, "sites": [["N", "2i", 0.2297, 0.3038, 0.3305], ["H", "2i", -0.0079, 0.3066, 0.5315], ["H", "2i", 0.043, 0.532, 0.6423], ["H", "2i", 0.0729, 0.7636, 0.6074], ["H", "2i", 0.1528, 0.2836, 0.1362], ["H", "2i", 0.1593, 0.5646, 0.8906], ["H", "2i", 0.2148, 0.0269, 0.3678], ["H", "2i", 0.2486, 0.0674, 0.9348], ["H", "2i", 0.2707, 0.0812, 0.5182], ["H", "2i", 0.3598, 0.9051, 0.1735], ["H", "2i", 0.4127, 0.2881, 0.1134], ["H", "2i", 0.4585, 0.0935, 0.3397], ["Pd", "2i", 0.384, 0.487, 0.3622], ["C", "2i", 0.0126, 0.3306, 0.4078], ["C", "2i", 0.1975, 0.8231, 0.9047], ["C", "2i", 0.1991, 0.637, 0.9559], ["C", "2i", 0.2519, 0.9218, 0.9809], ["C", "2i", 0.2559, 0.547, 0.0917], ["C", "2i", 0.2633, 0.3474, 0.1593], ["C", "2i", 0.2983, 0.1144, 0.3932], ["C", "2i", 0.3127, 0.8291, 0.1149], ["C", "2i", 0.3158, 0.6418, 0.1716], ["Cl", "2i", 0.4444, 0.2979, 0.6125], ["F", "2i", 0.1391, 0.9125, 0.7738]], "relaxed_in": "r²SCAN+rVV10", "before_relaxation": {"source": "a measured one from the Crystallography Open Database", "space_group": "P-1", "cell": {"a": 7.164, "b": 8.038, "c": 9.46, "alpha": 70.6, "beta": 72.09, "gamma": 80.88}, "sites": [["N", "2i", 0.2351, 0.3049, 0.3334], ["H", "2i", 0.0035, 0.3042, 0.521], ["H", "2i", 0.0269, 0.5554, 0.6325], ["H", "2i", 0.0481, 0.7561, 0.6033], ["H", "2i", 0.1647, 0.3007, 0.1412], ["H", "2i", 0.1647, 0.5727, 0.9036], ["H", "2i", 0.2336, 0.0428, 0.3727], ["H", "2i", 0.2488, 0.0353, 0.9449], ["H", "2i", 0.2809, 0.0888, 0.5061], ["H", "2i", 0.3493, 0.8868, 0.1688], ["H", "2i", 0.3928, 0.2989, 0.1147], ["H", "2i", 0.4421, 0.1032, 0.3476], ["Pd", "2i", 0.3839, 0.4865, 0.3648], ["C", "2i", 0.022, 0.3263, 0.4116], ["C", "2i", 0.199, 0.8164, 0.9073], ["C", "2i", 0.2003, 0.6342, 0.958], ["C", "2i", 0.2523, 0.9126, 0.9828], ["C", "2i", 0.2573, 0.5456, 0.0944], ["C", "2i", 0.266, 0.3491, 0.1616], ["C", "2i", 0.304, 0.1186, 0.3954], ["C", "2i", 0.3118, 0.8235, 0.1168], ["C", "2i", 0.3153, 0.6389, 0.1736], ["Cl", "2i", 0.4496, 0.3002, 0.6126], ["F", "2i", 0.1406, 0.9047, 0.776]]}}, "notes_on_the_results": {"notes": ["DFT reaches this structure both by itself and after a learned potential has taken the relaxation's first steps. No distortion of lower symmetry was looked for, except any that an order of spins or orbitals brings, so the crystal may be unstable against one.", "Through its 1 N and 2 Cl, Pd shares an edge with 1 Pd. That count leaves out C and F.", "The strongest bonds, judged by their lengths, form separate Pd₂C₁₈N₂H₂₂Cl₂F₂ groups, and the shortest contact between those is H–H at 2.24 Å. Between atoms other than H it is C–F at 3.33 Å.", "No moments survive from a start with parallel spins.", "The band gap is indirect, from the zone-boundary point k = (0.5, 0.5, 0) to a point near k = (0.22, 0.13, 0.05). The least direct gap lies at a point near k = (0.24, 0.16, −0.09). Here k is in the reciprocal axes of the conventional cell."]}, "run_times": {"relaxation_and_ground_state": ["The learned potential PET-MAD, first guess at the structure, which DFT may not use (48 atoms): 21 s on 4 vCPUs (Intel Xeon).", "r²SCAN+rVV10 single point, 2 runs (48 atoms, 24 k-points, spin-polarised): 12 to 17 s each on 16 vCPUs (AMD EPYC).", "r²SCAN+rVV10 relaxation, 3 runs (48 atoms): from 19 s (12 k-points, 12 steps) to 29 s (96 k-points, 2 steps) on 16 vCPUs (AMD EPYC), summing to 75 s.", "r²SCAN+rVV10 single point with band energies, 3 runs (48 atoms, 24 k-points): from 9 s (bands at 17 k-points) to 17 s (bands at 108 k-points) on 16 vCPUs (AMD EPYC), summing to 41 s.", "Together these used 40 vCPU-minutes."]}}